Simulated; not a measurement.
{"material": "TiGe₂ on O-terminated diamond(001)", "family": "contacts to diamond", "design": {"semiconductor": "diamond", "face": "(001)", "contact": "TiGe2", "termination": "O"}, "name": "TiGe₂ on O-terminated diamond(001)", "semiconductor": "diamond", "semiconductor_face": "(001)", "contact": "TiGe2", "contact_structure": "C54", "contact_space_group": "Fddd", "spin": "none, so any magnetic order is left out", "terminating_element": "O", "segregated_element": null, "method": "Periodic cells of alternating semiconductor and contact, each with two interfaces and its own orientation of the contact, which takes the strain. The learned potential PET-MAD chose each cell's endings and arrangement. Our DFT code then relaxed all but the semiconductor's middle in r²SCAN (PAW, 480 eV). A barrier joins r²SCAN's Fermi level to the bulk's HSE06 band edges through the electrostatic potential in that middle, with spin–orbit coupling in the valence edge. It and the interface energy are means of the cell's two interfaces. The interface energy is against the bulk semiconductor and the strained contact, whose strain energy is the learned potential's, at the chemical potentials given, which are in the middle of any range that is left free, and against the pure element for any added atoms. That with no reservoir has each cell at the potentials that favour it least, of those that the two crystals allow. A relaxation has settled once its forces are under 0.12 eV/Å and the next step promises under 0.03 eV, or once they are under 0.35 eV/Å and two steps have gained under 0.03 eV.", "check_against_measurements": {"summary": "This method failed its comparison with measurements on such contacts. Against published hole barriers of 38 contacts on bare or terminated diamond, it was 0.62 eV off (root mean square), and 0.31 eV too high on average. The difference between two contacts or terminations was 0.66 eV off, which ties with the 0.67 eV of predicting none. Compounds and interface energies are unchecked. That comparison came before terminated faces were made to keep their order, and a rerun of most of those cases was no better. The calculated gap is 5.30 eV, against a measured 5.47 (as quoted by Baumann and Nemanich, Journal of Applied Physics 83, 2072, 1998). So these values are this method's, and aren't known to be a real contact's.", "properties": {}}, "notes": ["the interface energy includes the added atoms' binding, against their own gas or crystal, so it can be negative", "every interface is clean and at 0 K; the search lets the outer 3 to 4 Å of each crystal mix, which for a reactive metal can take up most or all of the contact, as that may be only 11 Å thick", "the search is short and can miss the lowest arrangement, and the barriers have no image lowering or band bending", "the k-mesh is shifted to leave out the zone's centre, so states at a band's very edge aren't sampled; a negative barrier means that the Fermi level lies in the band, and its size is rough", "VASP supplied the band edges' small steps from the k-mesh to the true extrema, and the spin–orbit shift", "each face has one terminating atom for each of its outer atoms, and the search favoured arrangements that keep that layer on it under the contact"], "electron_barrier_eV": 2.88, "hole_barrier_eV": 2.42, "hse06_band_gap_eV": 5.3, "interface_energy_J_per_m2": -2.99, "interface_energy_with_no_reservoir_J_per_m2": -2.82, "values_are": "means over the cells", "cells_without_a_result": 0, "barrier_standard_error_eV": 0.37, "barrier_standard_error_is": "from the 0.52 eV by which such a contact's cells usually scatter", "chemical_potentials_against_the_elements_eV": {"C": 0.0, "Ti": -0.6, "Ge": -0.3}, "cells": [{"contact_face": "(111)", "contact_strains_percent": [3.1, 0.8], "area_angstrom2": 50.7, "formula": "C152Ge27O16Ti16", "electron_barrier_eV": 2.87, "hole_barrier_eV": 2.43, "interface_energy_J_per_m2": -3.06, "rough_electron_barriers_at_the_semiconductors_upper_and_lower_faces_from_the_field_in_its_middle_eV": [2.94, 2.79], "k_mesh": [6, 4, 1], "largest_force_eV_per_angstrom": 0.29, "relaxation_settled": true, "thickest_mixed_layer_angstrom": 0.0, "contact_atoms": 43, "contact_atoms_over_3.6_angstrom_from_the_semiconductors": 33, "structure_from_the_learned_potential": {"lattice_angstrom": [[-5.035, 0.0, 0.0], [-2.518, -10.071, 0.0], [-0.376, -3.011, 33.663]], "species": ["Ge", "Ge", "Ge", "Ge", "Ge", "Ge", "Ge", "Ti", "Ti", "Ti", "Ti", "O", "O", "O", "O", "O", "O", "O", "O", "C", "C", "C", "C", "C", "C", "C", "C", "C", "C", "C", "C", "C", "C", "C", "C", "C", "C", "C", "C", "C", "C", "C", "C", "C", "C", "C", "C", "C", "C", "C", "C", "C", "C", "C", "C", "C", "C", "C", "C", "C", "C", "C", "C", "C", "C", "C", "C", "C", "C", "C", "C", "C", "C", "C", "C", "C", "C", "C", "C", "C", "C", "C", "C", "C", "C", "C", "C", "C", "C", "C", "C", "C", "C", "C", "C", "C", "C", "C", "C", "C", "C", "C", "C", "C", "C", "C", "C", "C", "C", "C", "C", "C", "C", "C", "C", "C", "C", "C", "C", "C", "C", "C", "C", "C", "C", "C", "C", "C", "C", "C", "C", "C", "C", "C", "C", "C", "C", "C", "C", "C", "C", "C", "C", "C", "C", "C", "C", "C", "C", "C", "C", "C", "C", "C", "C", "C", "C", "C", "C", "C", "C", "C", "C", "C", "C", "C", "C", "C", "C", "C", "C", "O", "O", "O", "O", "O", "O", "O", "O", "Ge", "Ti", "Ti", "Ti", "Ti", "Ge", "Ge", "Ge", "Ge", "Ge", "Ge", "Ge", "Ge", "Ge", "Ti", "Ti", "Ti", "Ti", "Ge", "Ge", "Ge", "Ge", "Ge", "Ge", "Ge", "Ge", "Ti", "Ti", "Ti", "Ti", "Ge", "Ge"], "cartesian_positions_angstrom": [[-5.984, -4.91, -12.215], [-0.997, -2.335, -12.004], [-7.089, -9.549, -11.736], [-2.637, -6.984, -11.622], [-4.628, -8.842, -11.121], [-3.555, -4.506, -11.15], [-3.535, -1.952, -10.68], [-1.081, -0.925, -9.837], [-1.166, -3.923, -9.724], [-3.698, -6.203, -9.256], [-6.231, -8.856, -9.174], [-2.44, -4.933, -8.41], [-5.044, -4.971, -8.41], [-2.452, -0.087, -8.401], [-4.994, -7.523, -8.388], [-2.51, -7.534, -8.386], [-5.014, -0.042, -8.385], [-0.919, -2.498, -8.188], [-3.674, -2.527, -7.82], [-5.049, -2.512, -7.152], [-5.449, -5.041, -7.082], [-2.071, -5.036, -7.08], [-2.061, -0.02, -7.081], [-4.606, -7.544, -7.056], [-2.941, -10.086, -7.073], [-2.924, -7.549, -7.056], [-2.678, -2.518, -6.952], [-5.084, -3.777, -6.256], [-5.079, -1.262, -6.246], [-4.954, -8.823, -6.258], [-5.03, -6.289, -6.248], [-2.512, -6.291, -6.254], [-2.599, -8.824, -6.25], [-2.46, -1.258, -6.225], [-2.458, -3.781, -6.227], [-6.295, -8.821, -5.424], [-3.79, -1.228, -5.375], [-3.794, -3.8, -5.376], [-6.292, -6.351, -5.348], [-3.773, -6.232, -5.346], [-1.251, -3.752, -5.301], [-1.257, -1.29, -5.295], [-3.776, -8.809, -5.282], [-6.295, -10.063, -4.484], [-3.783, -2.513, -4.484], [-6.292, -7.575, -4.472], [-6.294, -5.049, -4.452], [-3.774, -5.029, -4.453], [-3.778, -7.538, -4.436], [-1.26, 0.002, -4.425], [-1.254, -2.519, -4.419], [-5.036, -10.071, -3.561], [-5.036, -7.553, -3.561], [-5.036, -5.036, -3.561], [-2.518, -10.071, -3.561], [-2.518, -7.553, -3.561], [-2.518, -5.036, -3.561], [-2.518, -2.518, -3.561], [-5.036, -2.518, -3.561], [-5.036, -8.812, -2.67], [-5.036, -6.294, -2.67], [-5.036, -3.777, -2.67], [-2.518, -8.812, -2.67], [-2.518, -6.294, -2.67], [-2.518, -3.777, -2.67], [-2.518, -1.259, -2.67], [-5.036, -1.259, -2.67], [-1.259, -1.259, -1.78], [-3.777, -8.812, -1.78], [-3.777, -6.294, -1.78], [-3.777, -1.259, -1.78], [-6.294, -8.812, -1.78], [-6.294, -6.294, -1.78], [-1.259, -3.777, -1.78], [-3.777, -3.777, -1.78], [-3.777, -10.071, -0.89], [-3.777, -7.553, -0.89], [-3.777, -5.036, -0.89], [-3.777, 0.0, -0.89], [-6.294, -7.553, -0.89], [-6.294, -5.036, -0.89], [-1.259, -2.518, -0.89], [-3.777, -2.518, -0.89], [-5.036, -2.518, 0.0], [-2.518, -10.071, 0.0], [-2.518, -7.553, 0.0], [-2.518, -2.518, 0.0], [-5.036, -10.071, 0.0], [-5.036, -7.553, 0.0], [-5.036, -5.036, 0.0], [-2.518, -5.036, 0.0], [-5.036, -1.259, 0.89], [-2.518, -8.812, 0.89], [-2.518, -6.294, 0.89], [-2.518, -1.259, 0.89], [-5.036, -8.812, 0.89], [-5.036, -6.294, 0.89], [-5.036, -3.777, 0.89], [-2.518, -3.777, 0.89], [-3.777, -3.777, 1.78], [-3.777, -1.259, 1.78], [-6.294, -8.812, 1.78], [-1.259, -3.777, 1.78], [-1.259, -1.259, 1.78], [-3.777, -8.812, 1.78], [-3.777, -6.294, 1.78], [-6.294, -6.294, 1.78], [-3.777, -2.518, 2.67], [-6.294, -10.071, 2.67], [-6.294, -7.553, 2.67], [-1.259, -2.518, 2.67], [-3.777, -10.071, 2.67], [-3.777, -7.553, 2.67], [-3.777, -5.036, 2.67], [-1.259, -5.036, 2.67], [-2.518, -5.036, 3.561], [-2.518, -2.518, 3.561], [-5.036, -10.071, 3.561], [-5.036, -5.036, 3.561], [-5.036, -2.518, 3.561], [-2.518, -10.071, 3.561], [-2.518, -7.553, 3.561], [-5.036, -7.553, 3.561], [-5.037, -8.812, 4.434], [-2.518, -8.814, 4.431], [-2.518, -1.26, 4.442], [-5.039, -1.258, 4.438], [-5.038, -6.279, 4.462], [-2.518, -6.276, 4.462], [-5.03, -3.792, 4.461], [-2.513, -3.791, 4.465], [-3.777, -8.807, 5.305], [-6.297, -8.806, 5.309], [-1.258, -1.265, 5.322], [-3.778, -1.255, 5.32], [-6.297, -6.277, 5.359], [-1.252, -3.788, 5.359], [-3.778, -6.281, 5.359], [-3.772, -3.802, 5.36], [-3.774, -10.063, 6.185], [-6.303, -7.55, 6.189], [-3.779, -2.527, 6.189], [-1.261, -2.524, 6.209], [-3.786, -7.554, 6.192], [-6.294, -10.06, 6.2], [-1.265, -5.028, 6.316], [-3.774, -5.036, 6.32], [-5.013, -2.517, 7.067], [-5.062, -7.568, 7.063], [-2.513, -7.56, 7.06], [-2.537, -2.527, 7.069], [-2.54, -10.073, 7.077], [-5.01, -10.07, 7.081], [-5.043, -5.032, 7.246], [-2.513, -5.039, 7.256], [-5.046, -1.259, 7.922], [-2.494, -1.265, 7.918], [-2.543, -8.808, 7.923], [-5.041, -8.808, 7.948], [-5.048, -6.407, 8.061], [-2.533, -6.404, 8.074], [-5.028, -3.652, 8.095], [-2.495, -3.665, 8.108], [-3.766, -1.188, 8.744], [-1.251, -1.546, 8.771], [-3.782, -8.491, 8.778], [-6.32, -8.849, 8.784], [-3.81, -6.853, 8.894], [-6.318, -6.496, 8.936], [-3.756, -3.656, 8.937], [-1.221, -3.171, 8.975], [-6.3, -10.037, 9.56], [-3.754, -2.141, 9.701], [-6.354, -7.804, 9.676], [-6.345, -5.621, 9.9], [-3.725, -4.428, 9.932], [-3.742, -8.997, 10.085], [-3.907, -6.641, 10.269], [-1.095, -3.386, 10.372], [-1.22, -0.796, 10.58], [-5.044, -5.152, 11.154], [-3.768, -0.902, 11.521], [-3.11, -7.764, 11.673], [-1.224, -2.613, 12.323], [-3.677, -3.269, 12.494], [-2.372, -5.312, 12.729], [-4.459, -9.695, 12.856], [-5.069, -6.884, 13.33], [-6.728, -8.917, 13.735], [-4.375, -1.442, 14.004], [-5.319, -4.257, 14.136], [-1.649, -1.117, 14.993], [-2.853, -6.139, 15.136], [-4.037, -8.5, 15.232], [-2.712, -3.532, 15.229], [-5.25, -5.434, 16.37], [-4.051, -0.395, 16.313], [-5.246, -2.782, 16.68], [-6.432, -7.828, 16.463], [-3.993, -9.825, 17.542], [-2.692, -4.785, 17.584], [-2.757, -2.121, 17.901], [-3.998, -7.115, 17.851], [-6.549, -9.084, 18.83], [-5.288, -4.003, 18.992], [-6.442, -6.423, 19.198], [-5.192, -1.394, 19.276], [-2.72, -3.356, 20.319], [-3.944, -8.418, 20.013], [-2.582, -0.695, 20.282], [-3.924, -5.765, 20.383]]}, "structure_relaxed_in_r2scan": {"lattice_angstrom": [[-5.035, 0.0, 0.0], [-2.518, -10.071, 0.0], [-0.393, -3.132, 33.7]], "species": ["Ge", "Ge", "Ge", "Ge", "Ge", "Ge", "Ge", "Ti", "Ti", "Ti", "Ti", "O", "O", "O", "O", "O", "O", "O", "O", "C", "C", "C", "C", "C", "C", "C", "C", "C", "C", "C", "C", "C", "C", "C", "C", "C", "C", "C", "C", "C", "C", "C", "C", "C", "C", "C", "C", "C", "C", "C", "C", "C", "C", "C", "C", "C", "C", "C", "C", "C", "C", "C", "C", "C", "C", "C", "C", "C", "C", "C", "C", "C", "C", "C", "C", "C", "C", "C", "C", "C", "C", "C", "C", "C", "C", "C", "C", "C", "C", "C", "C", "C", "C", "C", "C", "C", "C", "C", "C", "C", "C", "C", "C", "C", "C", "C", "C", "C", "C", "C", "C", "C", "C", "C", "C", "C", "C", "C", "C", "C", "C", "C", "C", "C", "C", "C", "C", "C", "C", "C", "C", "C", "C", "C", "C", "C", "C", "C", "C", "C", "C", "C", "C", "C", "C", "C", "C", "C", "C", "C", "C", "C", "C", "C", "C", "C", "C", "C", "C", "C", "C", "C", "C", "C", "C", "C", "C", "C", "C", "C", "C", "O", "O", "O", "O", "O", "O", "O", "O", "Ge", "Ti", "Ti", "Ti", "Ti", "Ge", "Ge", "Ge", "Ge", "Ge", "Ge", "Ge", "Ge", "Ge", "Ti", "Ti", "Ti", "Ti", "Ge", "Ge", "Ge", "Ge", "Ge", "Ge", "Ge", "Ge", "Ti", "Ti", "Ti", "Ti", "Ge", "Ge"], "cartesian_positions_angstrom": [[-6.068, -4.865, -12.289], [-1.081, -2.319, -11.975], [-7.249, -9.519, -11.81], [-2.615, -6.835, -11.635], [-4.738, -8.882, -11.174], [-3.717, -4.476, -11.148], [-3.604, -1.812, -10.804], [-1.149, -0.88, -9.851], [-1.108, -3.976, -9.719], [-3.68, -6.172, -9.23], [-6.235, -8.876, -9.176], [-2.426, -4.934, -8.407], [-5.023, -4.998, -8.381], [-2.481, -0.085, -8.373], [-4.985, -7.542, -8.392], [-2.498, -7.545, -8.377], [-5.043, -0.011, -8.386], [-0.843, -2.487, -8.286], [-3.68, -2.521, -7.833], [-5.008, -2.512, -7.203], [-5.444, -5.04, -7.068], [-2.075, -5.028, -7.076], [-2.076, -0.022, -7.068], [-4.613, -7.549, -7.067], [-2.948, -10.079, -7.073], [-2.921, -7.55, -7.061], [-2.645, -2.517, -6.978], [-5.08, -3.771, -6.267], [-5.078, -1.263, -6.266], [-4.957, -8.82, -6.252], [-5.031, -6.294, -6.246], [-2.514, -6.292, -6.252], [-2.592, -8.817, -6.248], [-2.47, -1.262, -6.218], [-2.468, -3.778, -6.228], [-6.295, -8.816, -5.418], [-3.786, -1.226, -5.378], [-3.786, -3.8, -5.376], [-6.293, -6.355, -5.347], [-3.775, -6.229, -5.34], [-1.256, -3.747, -5.308], [-1.255, -1.299, -5.301], [-3.776, -8.811, -5.276], [-6.299, -10.061, -4.48], [-3.779, -2.514, -4.48], [-6.293, -7.572, -4.466], [-6.291, -5.046, -4.453], [-3.781, -5.022, -4.448], [-3.775, -7.536, -4.439], [-1.256, -0.008, -4.426], [-1.255, -2.524, -4.421], [-5.036, -10.071, -3.561], [-5.036, -7.553, -3.561], [-5.036, -5.036, -3.561], [-2.518, -10.071, -3.561], [-2.518, -7.553, -3.561], [-2.518, -5.036, -3.561], [-2.518, -2.518, -3.561], [-5.036, -2.518, -3.561], [-5.036, -8.812, -2.67], [-5.036, -6.294, -2.67], [-5.036, -3.777, -2.67], [-2.518, -8.812, -2.67], [-2.518, -6.294, -2.67], [-2.518, -3.777, -2.67], [-2.518, -1.259, -2.67], [-5.036, -1.259, -2.67], [-1.259, -1.259, -1.78], [-3.777, -8.812, -1.78], [-3.777, -6.294, -1.78], [-3.777, -1.259, -1.78], [-6.294, -8.812, -1.78], [-6.294, -6.294, -1.78], [-1.259, -3.777, -1.78], [-3.777, -3.777, -1.78], [-3.777, -10.071, -0.89], [-3.777, -7.553, -0.89], [-3.777, -5.036, -0.89], [-3.777, 0.0, -0.89], [-6.294, -7.553, -0.89], [-6.294, -5.036, -0.89], [-1.259, -2.518, -0.89], [-3.777, -2.518, -0.89], [-5.036, -2.518, 0.0], [-2.518, -10.071, 0.0], [-2.518, -7.553, 0.0], [-2.518, -2.518, 0.0], [-5.036, -10.071, 0.0], [-5.036, -7.553, 0.0], [-5.036, -5.036, 0.0], [-2.518, -5.036, 0.0], [-5.036, -1.259, 0.89], [-2.518, -8.812, 0.89], [-2.518, -6.294, 0.89], [-2.518, -1.259, 0.89], [-5.036, -8.812, 0.89], [-5.036, -6.294, 0.89], [-5.036, -3.777, 0.89], [-2.518, -3.777, 0.89], [-3.777, -3.777, 1.78], [-3.777, -1.259, 1.78], [-6.294, -8.812, 1.78], [-1.259, -3.777, 1.78], [-1.259, -1.259, 1.78], [-3.777, -8.812, 1.78], [-3.777, -6.294, 1.78], [-6.294, -6.294, 1.78], [-3.777, -2.518, 2.67], [-6.294, -10.071, 2.67], [-6.294, -7.553, 2.67], [-1.259, -2.518, 2.67], [-3.777, -10.071, 2.67], [-3.777, -7.553, 2.67], [-3.777, -5.036, 2.67], [-1.259, -5.036, 2.67], [-2.518, -5.036, 3.561], [-2.518, -2.518, 3.561], [-5.036, -10.071, 3.561], [-5.036, -5.036, 3.561], [-5.036, -2.518, 3.561], [-2.518, -10.071, 3.561], [-2.518, -7.553, 3.561], [-5.036, -7.553, 3.561], [-5.037, -8.81, 4.435], [-2.521, -8.812, 4.437], [-2.515, -1.259, 4.437], [-5.035, -1.259, 4.44], [-5.036, -6.278, 4.466], [-2.52, -6.278, 4.468], [-5.034, -3.792, 4.466], [-2.517, -3.793, 4.466], [-3.78, -8.806, 5.314], [-6.296, -8.81, 5.314], [-1.258, -1.261, 5.318], [-3.772, -1.26, 5.318], [-6.295, -6.278, 5.363], [-1.258, -3.797, 5.368], [-3.778, -6.282, 5.372], [-3.774, -3.799, 5.362], [-3.777, -10.065, 6.187], [-6.299, -7.552, 6.196], [-3.769, -2.527, 6.19], [-1.254, -2.522, 6.203], [-3.782, -7.557, 6.212], [-6.294, -10.068, 6.201], [-1.261, -5.042, 6.333], [-3.778, -5.03, 6.333], [-5.007, -2.505, 7.062], [-5.062, -7.573, 7.075], [-2.506, -7.568, 7.075], [-2.526, -2.511, 7.071], [-2.545, -10.07, 7.076], [-5.009, -10.072, 7.08], [-5.039, -5.031, 7.268], [-2.518, -5.026, 7.274], [-5.046, -1.254, 7.929], [-2.492, -1.259, 7.932], [-2.535, -8.819, 7.947], [-5.029, -8.821, 7.957], [-5.045, -6.416, 8.083], [-2.54, -6.404, 8.087], [-5.029, -3.644, 8.096], [-2.497, -3.65, 8.118], [-3.768, -1.182, 8.744], [-1.248, -1.555, 8.79], [-3.776, -8.504, 8.816], [-6.304, -8.861, 8.794], [-3.809, -6.867, 8.93], [-6.32, -6.524, 8.952], [-3.764, -3.565, 8.968], [-1.217, -3.166, 8.983], [-6.288, -10.068, 9.565], [-3.766, -2.199, 9.658], [-6.33, -7.818, 9.687], [-6.364, -5.645, 9.913], [-3.732, -4.419, 9.939], [-3.733, -9.008, 10.11], [-3.906, -6.644, 10.291], [-1.096, -3.405, 10.374], [-1.246, -0.79, 10.644], [-5.04, -5.107, 11.108], [-3.786, -0.917, 11.593], [-3.189, -7.707, 11.811], [-1.262, -2.638, 12.322], [-3.713, -3.26, 12.551], [-2.412, -5.314, 12.709], [-4.468, -9.668, 12.926], [-5.182, -6.874, 13.401], [-6.782, -8.945, 13.817], [-4.387, -1.447, 14.056], [-5.395, -4.248, 14.185], [-1.67, -1.134, 15.025], [-2.918, -6.157, 15.092], [-4.115, -8.511, 15.316], [-2.799, -3.546, 15.308], [-5.342, -5.513, 16.346], [-4.111, -0.44, 16.358], [-5.326, -2.833, 16.727], [-6.563, -7.867, 16.522], [-4.083, -9.889, 17.588], [-2.768, -4.811, 17.596], [-2.836, -2.153, 17.971], [-4.036, -7.182, 17.831], [-6.595, -9.147, 18.835], [-5.349, -4.052, 19.049], [-6.53, -6.463, 19.204], [-5.28, -1.437, 19.317], [-2.773, -3.447, 20.304], [-4.01, -8.473, 20.016], [-2.696, -0.723, 20.374], [-4.002, -5.865, 20.355]]}}, {"contact_face": "(111)", "contact_strains_percent": [4.2, -0.2], "area_angstrom2": 50.7, "formula": "C144Ge26O16Ti14", "electron_barrier_eV": 2.89, "hole_barrier_eV": 2.4, "interface_energy_J_per_m2": -2.91, "rough_electron_barriers_at_the_semiconductors_upper_and_lower_faces_from_the_field_in_its_middle_eV": [2.98, 2.8], "k_mesh": [6, 4, 1], "largest_force_eV_per_angstrom": 0.164, "relaxation_settled": true, "thickest_mixed_layer_angstrom": 0.0, "contact_atoms": 40, "contact_atoms_over_3.6_angstrom_from_the_semiconductors": 32, "structure_from_the_learned_potential": {"lattice_angstrom": [[-5.035, 0.0, 0.0], [-2.518, -10.071, 0.0], [2.588, -0.908, 32.642]], "species": ["Ge", "Ge", "Ge", "Ge", "Ge", "Ge", "Ge", "Ge", "Ti", "Ti", "Ti", "Ti", "O", "O", "O", "O", "O", "O", "O", "O", "C", "C", "C", "C", "C", "C", "C", "C", "C", "C", "C", "C", "C", "C", "C", "C", "C", "C", "C", "C", "C", "C", "C", "C", "C", "C", "C", "C", "C", "C", "C", "C", "C", "C", "C", "C", "C", "C", "C", "C", "C", "C", "C", "C", "C", "C", "C", "C", "C", "C", "C", "C", "C", "C", "C", "C", "C", "C", "C", "C", "C", "C", "C", "C", "C", "C", "C", "C", "C", "C", "C", "C", "C", "C", "C", "C", "C", "C", "C", "C", "C", "C", "C", "C", "C", "C", "C", "C", "C", "C", "C", "C", "C", "C", "C", "C", "C", "C", "C", "C", "C", "C", "C", "C", "C", "C", "C", "C", "C", "C", "C", "C", "C", "C", "C", "C", "C", "C", "C", "C", "C", "C", "C", "C", "C", "C", "C", "C", "C", "C", "C", "C", "C", "C", "C", "C", "C", "C", "C", "C", "C", "C", "C", "C", "O", "O", "O", "O", "O", "O", "O", "O", "Ti", "Ge", "Ti", "Ge", "Ge", "Ge", "Ge", "Ge", "Ge", "Ge", "Ti", "Ti", "Ti", "Ti", "Ge", "Ge", "Ge", "Ge", "Ge", "Ge", "Ge", "Ge", "Ti", "Ti", "Ti", "Ti", "Ge", "Ge"], "cartesian_positions_angstrom": [[-2.62, -8.382, -12.817], [-3.902, -3.36, -12.893], [-5.49, -6.927, -11.986], [-1.105, -2.296, -11.985], [-2.872, -5.481, -11.481], [-4.085, -0.557, -11.452], [-3.848, -8.551, -10.773], [-3.962, -3.01, -10.385], [-1.443, -3.904, -9.717], [-1.318, -0.914, -9.588], [-6.376, -8.812, -9.542], [-3.795, -6.297, -9.16], [-5.152, -4.962, -8.441], [-2.642, -0.035, -8.426], [-5.04, -0.047, -8.377], [-5.113, -7.566, -8.396], [-2.5, -7.546, -8.359], [-2.564, -4.981, -8.347], [-1.595, -2.491, -8.147], [-3.861, -2.548, -7.809], [-2.527, -2.517, -7.126], [-5.495, -5.026, -7.094], [-2.966, -0.02, -7.083], [-4.62, -0.026, -7.062], [-5.49, -7.554, -7.06], [-2.079, -7.546, -7.042], [-2.097, -5.026, -7.048], [-4.846, -2.522, -6.933], [-2.55, -1.257, -6.252], [-5.116, -6.292, -6.266], [-5.122, -8.821, -6.26], [-2.448, -8.817, -6.249], [-4.998, -1.255, -6.221], [-2.44, -6.29, -6.235], [-5.091, -3.783, -6.23], [-2.473, -3.78, -6.231], [-3.78, -6.302, -5.428], [-3.781, -8.817, -5.43], [-1.256, -1.23, -5.376], [-3.764, -3.82, -5.362], [-3.752, -1.294, -5.284], [-1.258, -3.737, -5.297], [-6.299, -8.814, -5.276], [-6.288, -6.282, -5.277], [-3.782, -7.557, -4.506], [-3.781, -10.054, -4.486], [-3.78, -5.063, -4.482], [-3.773, -2.544, -4.439], [-1.263, -2.496, -4.44], [-3.773, -0.006, -4.421], [-6.293, -5.022, -4.423], [-6.294, -7.55, -4.413], [-5.036, -10.071, -3.561], [-5.036, -7.553, -3.561], [-5.036, -5.036, -3.561], [-2.518, -10.071, -3.561], [-2.518, -7.553, -3.561], [-2.518, -5.036, -3.561], [-2.518, -2.518, -3.561], [-5.036, -2.518, -3.561], [-5.036, -8.812, -2.67], [-5.036, -6.294, -2.67], [-5.036, -3.777, -2.67], [-2.518, -8.812, -2.67], [-2.518, -6.294, -2.67], [-2.518, -3.777, -2.67], [-2.518, -1.259, -2.67], [-5.036, -1.259, -2.67], [-1.259, -1.259, -1.78], [-3.777, -8.812, -1.78], [-3.777, -6.294, -1.78], [-3.777, -1.259, -1.78], [-6.294, -8.812, -1.78], [-6.294, -6.294, -1.78], [-1.259, -3.777, -1.78], [-3.777, -3.777, -1.78], [-3.777, -10.071, -0.89], [-3.777, -7.553, -0.89], [-3.777, -5.036, -0.89], [-3.777, 0.0, -0.89], [-6.294, -7.553, -0.89], [-6.294, -5.036, -0.89], [-1.259, -2.518, -0.89], [-3.777, -2.518, -0.89], [-5.036, -2.518, 0.0], [-2.518, -10.071, 0.0], [-2.518, -7.553, 0.0], [-2.518, -2.518, 0.0], [-5.036, -10.071, 0.0], [-5.036, -7.553, 0.0], [-5.036, -5.036, 0.0], [-2.518, -5.036, 0.0], [-5.036, -1.259, 0.89], [-2.518, -8.812, 0.89], [-2.518, -6.294, 0.89], [-2.518, -1.259, 0.89], [-5.036, -8.812, 0.89], [-5.036, -6.294, 0.89], [-5.036, -3.777, 0.89], [-2.518, -3.777, 0.89], [-3.777, -3.777, 1.78], [-3.777, -1.259, 1.78], [-6.294, -8.812, 1.78], [-1.259, -3.777, 1.78], [-1.259, -1.259, 1.78], [-3.777, -8.812, 1.78], [-3.777, -6.294, 1.78], [-6.294, -6.294, 1.78], [-3.777, -2.518, 2.67], [-6.294, -10.071, 2.67], [-6.294, -7.553, 2.67], [-1.259, -2.518, 2.67], [-3.777, -10.071, 2.67], [-3.777, -7.553, 2.67], [-3.777, -5.036, 2.67], [-1.259, -5.036, 2.67], [-2.518, -5.036, 3.561], [-2.518, -2.518, 3.561], [-5.036, -10.071, 3.561], [-5.036, -5.036, 3.561], [-5.036, -2.518, 3.561], [-2.518, -10.071, 3.561], [-2.518, -7.553, 3.561], [-5.036, -7.553, 3.561], [-5.032, -6.295, 4.45], [-2.521, -1.26, 4.449], [-5.028, -1.259, 4.45], [-5.035, -3.777, 4.448], [-2.513, -6.294, 4.451], [-2.516, -3.775, 4.448], [-5.036, -8.812, 4.449], [-2.507, -8.812, 4.452], [-1.258, -1.255, 5.31], [-3.773, -8.814, 5.313], [-3.773, -6.274, 5.326], [-3.776, -3.766, 5.335], [-1.258, -3.785, 5.338], [-6.289, -6.31, 5.354], [-3.774, -1.262, 5.372], [-6.288, -8.811, 5.371], [-3.768, -7.544, 6.164], [-1.25, -0.024, 6.194], [-1.255, -2.493, 6.191], [-3.773, -4.966, 6.234], [-6.295, -5.094, 6.238], [-3.772, -2.547, 6.266], [-6.29, -10.049, 6.268], [-6.285, -7.561, 6.298], [-5.074, -2.525, 7.124], [-4.988, -10.069, 7.126], [-2.585, -7.548, 7.132], [-2.555, -10.066, 7.13], [-2.472, -2.52, 7.122], [-4.948, -7.546, 7.133], [-2.517, -5.04, 7.149], [-5.035, -5.023, 7.139], [-4.608, -6.28, 7.938], [-2.93, -6.294, 7.963], [-5.021, -1.264, 7.965], [-2.513, -1.26, 7.964], [-2.938, -8.806, 7.958], [-2.104, -3.78, 7.968], [-4.589, -8.812, 7.96], [-5.454, -3.773, 7.982], [-3.766, -1.233, 8.758], [-1.257, -1.291, 8.853], [-2.5, -8.807, 9.247], [-5.022, -6.259, 9.27], [-5.018, -8.814, 9.259], [-2.536, -6.272, 9.309], [-2.504, -3.715, 9.3], [-5.041, -3.703, 9.31], [-6.28, -7.758, 10.038], [-3.805, -4.977, 10.122], [-1.34, -2.698, 10.747], [-3.916, -1.741, 11.364], [-1.232, -0.234, 12.018], [-5.425, -4.884, 12.168], [-6.496, -9.22, 12.305], [-2.794, -4.128, 12.505], [-5.256, -2.279, 13.471], [-3.919, -7.24, 13.311], [-6.46, -6.688, 13.698], [-2.711, -1.52, 13.809], [-2.671, -9.721, 14.701], [-4.011, -4.648, 14.687], [-5.19, -9.007, 14.888], [-1.49, -4.047, 14.99], [-2.75, -7.134, 15.892], [-3.975, -1.995, 16.008], [-5.282, -6.369, 16.257], [-1.448, -1.225, 16.341], [-2.68, -4.271, 17.3], [-6.426, -9.336, 17.375], [-5.192, -3.764, 17.501], [-3.903, -8.733, 17.602], [-6.381, -6.77, 18.636], [-2.544, -1.777, 18.607], [-3.871, -6.134, 18.668], [-5.063, -1.351, 18.874]]}, "structure_relaxed_in_r2scan": {"lattice_angstrom": [[-5.035, 0.0, 0.0], [-2.518, -10.071, 0.0], [2.205, -0.64, 32.607]], "species": ["Ge", "Ge", "Ge", "Ge", "Ge", "Ge", "Ge", "Ge", "Ti", "Ti", "Ti", "Ti", "O", "O", "O", "O", "O", "O", "O", "O", "C", "C", "C", "C", "C", "C", "C", "C", "C", "C", "C", "C", "C", "C", "C", "C", "C", "C", "C", "C", "C", "C", "C", "C", "C", "C", "C", "C", "C", "C", "C", "C", "C", "C", "C", "C", "C", "C", "C", "C", "C", "C", "C", "C", "C", "C", "C", "C", "C", "C", "C", "C", "C", "C", "C", "C", "C", "C", "C", "C", "C", "C", "C", "C", "C", "C", "C", "C", "C", "C", "C", "C", "C", "C", "C", "C", "C", "C", "C", "C", "C", "C", "C", "C", "C", "C", "C", "C", "C", "C", "C", "C", "C", "C", "C", "C", "C", "C", "C", "C", "C", "C", "C", "C", "C", "C", "C", "C", "C", "C", "C", "C", "C", "C", "C", "C", "C", "C", "C", "C", "C", "C", "C", "C", "C", "C", "C", "C", "C", "C", "C", "C", "C", "C", "C", "C", "C", "C", "C", "C", "C", "C", "C", "C", "O", "O", "O", "O", "O", "O", "O", "O", "Ti", "Ge", "Ti", "Ge", "Ge", "Ge", "Ge", "Ge", "Ge", "Ge", "Ti", "Ti", "Ti", "Ti", "Ge", "Ge", "Ge", "Ge", "Ge", "Ge", "Ge", "Ge", "Ti", "Ti", "Ti", "Ti", "Ge", "Ge"], "cartesian_positions_angstrom": [[-2.08, -7.944, -12.471], [-3.746, -3.317, -12.783], [-4.845, -6.586, -11.587], [-1.24, -2.432, -12.076], [-2.46, -5.456, -11.484], [-4.302, -0.48, -11.416], [-4.144, -9.122, -11.358], [-4.025, -2.928, -10.318], [-1.411, -3.864, -9.707], [-1.281, -0.999, -9.587], [-6.331, -8.9, -9.49], [-3.819, -6.201, -9.155], [-5.132, -4.944, -8.4], [-2.621, -0.034, -8.414], [-5.017, -0.058, -8.379], [-5.067, -7.553, -8.418], [-2.492, -7.544, -8.435], [-2.546, -4.965, -8.344], [-1.636, -2.492, -8.139], [-3.862, -2.56, -7.811], [-2.554, -2.52, -7.13], [-5.491, -5.016, -7.074], [-2.964, -0.021, -7.082], [-4.622, -0.028, -7.065], [-5.477, -7.55, -7.096], [-2.09, -7.546, -7.099], [-2.098, -5.02, -7.05], [-4.879, -2.526, -6.955], [-2.555, -1.258, -6.25], [-5.117, -6.292, -6.267], [-5.118, -8.814, -6.268], [-2.449, -8.815, -6.265], [-4.997, -1.263, -6.212], [-2.445, -6.292, -6.253], [-5.084, -3.78, -6.212], [-2.478, -3.775, -6.23], [-3.78, -6.302, -5.428], [-3.782, -8.81, -5.438], [-1.26, -1.23, -5.377], [-3.768, -3.819, -5.359], [-3.762, -1.289, -5.284], [-1.262, -3.732, -5.293], [-6.298, -8.814, -5.283], [-6.294, -6.294, -5.278], [-3.78, -7.558, -4.504], [-3.779, -10.058, -4.487], [-3.774, -5.056, -4.478], [-3.774, -2.541, -4.44], [-1.262, -2.493, -4.444], [-3.773, -0.007, -4.423], [-6.297, -5.025, -4.426], [-6.295, -7.555, -4.416], [-5.036, -10.071, -3.561], [-5.036, -7.553, -3.561], [-5.036, -5.036, -3.561], [-2.518, -10.071, -3.561], [-2.518, -7.553, -3.561], [-2.518, -5.036, -3.561], [-2.518, -2.518, -3.561], [-5.036, -2.518, -3.561], [-5.036, -8.812, -2.67], [-5.036, -6.294, -2.67], [-5.036, -3.777, -2.67], [-2.518, -8.812, -2.67], [-2.518, -6.294, -2.67], [-2.518, -3.777, -2.67], [-2.518, -1.259, -2.67], [-5.036, -1.259, -2.67], [-1.259, -1.259, -1.78], [-3.777, -8.812, -1.78], [-3.777, -6.294, -1.78], [-3.777, -1.259, -1.78], [-6.294, -8.812, -1.78], [-6.294, -6.294, -1.78], [-1.259, -3.777, -1.78], [-3.777, -3.777, -1.78], [-3.777, -10.071, -0.89], [-3.777, -7.553, -0.89], [-3.777, -5.036, -0.89], [-3.777, 0.0, -0.89], [-6.294, -7.553, -0.89], [-6.294, -5.036, -0.89], [-1.259, -2.518, -0.89], [-3.777, -2.518, -0.89], [-5.036, -2.518, 0.0], [-2.518, -10.071, 0.0], [-2.518, -7.553, 0.0], [-2.518, -2.518, 0.0], [-5.036, -10.071, 0.0], [-5.036, -7.553, 0.0], [-5.036, -5.036, 0.0], [-2.518, -5.036, 0.0], [-5.036, -1.259, 0.89], [-2.518, -8.812, 0.89], [-2.518, -6.294, 0.89], [-2.518, -1.259, 0.89], [-5.036, -8.812, 0.89], [-5.036, -6.294, 0.89], [-5.036, -3.777, 0.89], [-2.518, -3.777, 0.89], [-3.777, -3.777, 1.78], [-3.777, -1.259, 1.78], [-6.294, -8.812, 1.78], [-1.259, -3.777, 1.78], [-1.259, -1.259, 1.78], [-3.777, -8.812, 1.78], [-3.777, -6.294, 1.78], [-6.294, -6.294, 1.78], [-3.777, -2.518, 2.67], [-6.294, -10.071, 2.67], [-6.294, -7.553, 2.67], [-1.259, -2.518, 2.67], [-3.777, -10.071, 2.67], [-3.777, -7.553, 2.67], [-3.777, -5.036, 2.67], [-1.259, -5.036, 2.67], [-2.518, -5.036, 3.561], [-2.518, -2.518, 3.561], [-5.036, -10.071, 3.561], [-5.036, -5.036, 3.561], [-5.036, -2.518, 3.561], [-2.518, -10.071, 3.561], [-2.518, -7.553, 3.561], [-5.036, -7.553, 3.561], [-5.038, -6.293, 4.453], [-2.524, -1.26, 4.446], [-5.031, -1.26, 4.446], [-5.034, -3.777, 4.452], [-2.516, -6.293, 4.454], [-2.515, -3.777, 4.452], [-5.04, -8.812, 4.451], [-2.514, -8.812, 4.451], [-1.261, -1.264, 5.303], [-3.778, -8.817, 5.312], [-3.778, -6.273, 5.33], [-3.775, -3.762, 5.341], [-1.256, -3.789, 5.345], [-6.294, -6.312, 5.362], [-3.777, -1.26, 5.365], [-6.294, -8.809, 5.372], [-3.777, -7.548, 6.162], [-1.261, -0.033, 6.18], [-1.259, -2.495, 6.192], [-3.773, -4.968, 6.24], [-6.294, -5.094, 6.249], [-3.78, -2.54, 6.267], [-6.296, -10.051, 6.268], [-6.295, -7.561, 6.306], [-5.08, -2.53, 7.129], [-4.992, -10.069, 7.119], [-2.598, -7.558, 7.131], [-2.566, -10.071, 7.117], [-2.478, -2.527, 7.125], [-4.956, -7.555, 7.134], [-2.517, -5.035, 7.156], [-5.031, -5.037, 7.152], [-4.614, -6.297, 7.966], [-2.924, -6.3, 7.967], [-5.03, -1.261, 7.958], [-2.523, -1.26, 7.958], [-2.948, -8.821, 7.959], [-2.101, -3.776, 7.994], [-4.605, -8.82, 7.965], [-5.45, -3.781, 7.998], [-3.779, -1.229, 8.742], [-1.263, -1.272, 8.841], [-2.506, -8.837, 9.233], [-5.014, -6.297, 9.288], [-5.028, -8.835, 9.25], [-2.506, -6.306, 9.283], [-2.494, -3.696, 9.31], [-5.061, -3.686, 9.312], [-6.298, -7.75, 10.004], [-3.802, -4.954, 10.235], [-1.314, -2.624, 10.743], [-3.812, -1.725, 11.425], [-1.309, 0.124, 12.104], [-5.253, -4.494, 12.358], [-6.529, -8.752, 12.429], [-2.665, -3.869, 12.642], [-5.202, -1.883, 13.554], [-3.86, -7.025, 13.358], [-6.444, -6.29, 13.834], [-2.683, -1.209, 13.895], [-2.649, -9.363, 14.814], [-3.933, -4.357, 14.79], [-5.174, -8.644, 15.026], [-1.394, -3.65, 15.104], [-2.719, -6.744, 16.004], [-3.96, -1.667, 16.087], [-5.227, -6.05, 16.351], [-1.444, -0.913, 16.417], [-2.643, -3.974, 17.347], [-6.458, -8.998, 17.488], [-5.127, -3.228, 17.829], [-3.957, -8.393, 17.637], [-6.399, -6.425, 18.684], [-2.644, -1.468, 18.642], [-3.879, -5.814, 18.814], [-5.24, -0.589, 18.965]]}}], "notes_on_the_results": {"notes": ["the search could add or remove atoms at the chemical potentials given, as if from a reservoir, and the interface energy includes what that gained; had the two crystals been their only source, with pure elements left over, the same cells would give −2.82 J/m², or less if those elements reacted in turn"]}, "run_times": ["structure search with the learned potential PET-MAD, 3 runs (188 to 211 atoms): 1,052 to 1,807 s each on 16 vCPUs (AMD EPYC, Intel Xeon).", "r²SCAN relaxation in our DFT code, 2 runs (200 to 211 atoms): 1,043 to 1,083 s each on 16 vCPUs (Intel Xeon).", "r²SCAN single point in our DFT code, 2 runs (200 to 211 atoms): 952 to 2,947 s each on 16 vCPUs (AMD EPYC, Intel Xeon)."]}